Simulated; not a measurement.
{"formula": "La5Ni2As", "space_group": "I4/mcm", "property": "optical response and colour of a metal", "method": {"name": "r²SCAN", "program": "dft", "known_error": "In our tests on 21 metals, its reflectance near 633 nm missed the measured one by 4 percentage points in the median, but by 19 to 28 in copper, TiN and AuAl₂, and in an earlier test by 38 in VN."}, "notes": ["The spectrum is that of independent particles, without local fields or spin–orbit coupling. The free electrons' damping isn't calculated, but taken as 0.1 eV. The transitions between bands are smeared by 0.1 eV, and their lifetimes, which would smooth peaks and dips, are left out.", "A reflectance is a flat surface's at normal incidence, and the colour is that of its mirror reflection in daylight. They and ε are means over polarisations. The film is free-standing and has that mean ε, and the sunlight is AM1.5G. The sphere is far smaller than the wavelength, and a value for a range is a mean over photon energy.", "r²SCAN misplaces the f levels of La, so the transitions from or to them are unreliable.", "The lowest plasmon is taken as the first energy at which ε₁ rises through zero with an ε₂ under 2, or under 5 if that zero is sharp. The strongest peak of energy loss can lie far higher. Over 8 eV ε₁ often grazes zero, so the plasmon can be many eV wide, and another zero could have counted. Its energy hasn't been tested against measurement."], "structure": {"cell": {"a": 8.076, "c": 13.015}, "sites": [["La", "4c", 0, 0, 0], ["La", "16l", 0.1597, 0.6597, 0.1406], ["Ni", "8h", 0.3757, 0.8757, 0], ["As", "4a", 0, 0, 0.25]], "relaxed_in": "r²SCAN", "starting_structure": "a guess, made by putting other elements into a structure that a learned potential had relaxed, and scaling its cell"}, "values": {"unscreened_plasma_energy_of_free_electrons_eV": 2.3, "least_unscreened_plasma_energy_over_polarisations_eV": 1.65, "polarisation_of_plasmon_and_onset": "across c", "lowest_plasmon_eV": 10.85, "interband_onset_eV": null, "reflectance_percent": {"450 nm": 49, "550 nm": 53, "633 nm": 55, "650 nm": 55}, "permittivity_at_633_nm": {"ε1": -2.6, "ε2": 17}, "interband_ε2": {"0.5 eV": 91, "0.75 eV": 68, "1 eV": 46, "1.25 eV": 31, "1.5 eV": 18, "2 eV": 17, "3 eV": 11, "5 eV": 6.4}, "plasmonic_quality_−ε1/ε2_at_633_nm": 0.15, "colour_CIELAB": {"L*": 78, "a*": -1, "b*": 4, "C*": 4}, "sunlight_absorbed_by_an_opaque_piece_percent": 40, "daylight_through_a_10_nm_film_percent": 27, "width_of_hyperbolic_range_eV": 0.0, "absorption_of_a_small_sphere_in_water_um2_per_um3": {"400 to 700 nm": 19, "700 to 1350 nm": 5.8}, "mean_interband_ε2_from_800_to_2500_nm": 48}, "ground_state": {"method": "r²SCAN", "program": "dft", "energy_above_hull_meV_per_atom": 75, "magnetic_order": "none"}, "notes_on_the_results": {"notes": ["The free electrons' plasma energy is 2.30 eV (2.6 across c and 1.7 along c). The plasmon is given for light polarised across c, where the crystal conducts best. With the transitions between bands, the lowest plasmon lies at 10.85 eV, where that polarisation's ε₁ rises through zero and ε₂, with the free electrons' part, is 0.81.", "For light polarised across c, the ε₂ of the transitions between bands is already over 1 at 0.3 eV, the lowest energy that is looked at, so no onset is given. A clear window, in which it stays under 1 just above the plasmon, is looked for only where the plasmon lies under 5 eV.", "The absorption of a small sphere of it in water has no strong, clear peak between 0.5 and 5 eV, but rises to 83 μm² per μm³ by 5 eV. The sphere's plasmon needs ε₁ near −3.5 and a small ε₂.", "From 2.64 eV to 3.49 eV, ε₁ is negative for one polarisation and positive for another, and that is the widest of several such stretches. But to count as hyperbolic it has to be larger in size than ε₂ in both, and no such range is 0.05 eV wide. Within that stretch it comes nearest at 3.03 eV, where ε is −1.5 + 10i across c and 1.7 + 11i along c."]}, "run_times": {"this_property": ["r²SCAN single point with independent-particle optics (16 atoms, 144 k-points, 36-point k-mesh for the optics, 364 bands, k·p interpolation between the k-points): 4.3 min on 4 vCPUs (Intel Xeon)."]}}